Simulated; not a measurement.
{"formula": "HfRhIn", "space_group": "P-62m", "property": "relaxed structure and formation energy", "method": {"name": "r²SCAN", "program": "dft", "known_error": "On alloys and other crystals with few anions or none in our tests, it missed measured formation enthalpies by 0.05 eV per atom and volumes by 1.5% on average. Its competing phases and elements may have used any of our builds. Put on one zero, their energies agreed within 0.13 meV per atom in nine of ten, but about one magnetic run in fifty ended in another state."}, "notes": ["A learned potential took the relaxation's first steps, and DFT finished it. No distortion of lower symmetry was looked for, except any that an order of spins or orbitals brings, so the crystal may be unstable against one.", "The values with spin–orbit coupling rest on a further run, with no atom moved and the spins started along c. All the others leave it out.", "The hull is built from a list of measured and predicted phases of these elements, in the same method. Most of those were relaxed by a learned potential and then loosely by DFT, which in a few left the potential's cell as it was.", "In our tests the cohesive energies of 22 transition metals missed by 0.4 eV per atom on average, and a compound carries its elements' errors in proportion.", "The states at the Fermi level are averaged over about 0.1 eV.", "A label such as Rh1 counts that element's sites, in the structure's order.", "The formation energy is relative to hcp Hf, fcc Rh and tetragonal In.", "Our list of phases has no other structure of this formula, so none was compared."], "caution": "Some of these results are doubtful; see the notes after them.", "values": {"formation_energy_eV_per_atom": -0.673, "energy_above_hull_meV_per_atom": 46, "cohesive_energy_eV_per_atom": 5.41, "band_gap_eV": 0.0, "states_at_fermi_level_per_eV_per_atom": 0.46, "unenhanced_sommerfeld_coefficient_mJ_per_K2_per_mol_of_atoms": 1.08, "density_g_per_cm3": 11.92, "volume_Å3_per_atom": 18.41, "magnetic_order": "ferromagnetic", "kind_of_order_is_decided_in_this_method": false, "net_moment_μB_per_formula_unit": 0.08, "formation_energy_with_spin_orbit_eV_per_atom": -0.676, "band_gap_with_spin_orbit_eV": 0.0, "states_at_fermi_level_with_spin_orbit_per_eV_per_atom": 0.48, "dimensions_of_bonding": 3, "is_polar": false, "nearest_neighbours_Å": {"Rh–In": 2.68, "Hf–Rh": 2.87}, "neighbours": {"Hf": "5 Rh (4 at 2.87 and 1 at 2.98 Å), 6 In (2 at 3.02 and 4 at 3.12 Å) and 2 Hf at 3.28 Å", "Rh1": "6 In at 2.68 Å and 3 Hf at 2.98 Å", "Rh2": "3 In at 2.78 Å, 6 Hf at 2.87 Å and 2 Rh at 3.28 Å", "In": "4 Rh (2 at 2.68 and 2 at 2.78 Å), 6 Hf (2 at 3.02 and 4 at 3.12 Å) and 2 In at 3.28 Å"}, "lowest_mixture_of_other_formulas": [{"formula": "Hf3Rh2In3", "space_group": "P-62m", "share_of_atoms": 0.533, "formation_energy_eV_per_atom": -0.642, "structure_is_by_analogy": true}, {"formula": "Hf2Rh3In2", "space_group": "R-3m", "share_of_atoms": 0.467, "formation_energy_eV_per_atom": -0.807, "structure_is_from": "Alexandria"}], "energy_above_that_mixture_meV_per_atom": 46}, "structure": {"cell": {"a": 7.636, "c": 3.28}, "sites": [["Hf", "3f", 0.3903, 0, 0], ["Rh", "1a", 0, 0, 0], ["Rh", "2d", "1/3", "2/3", 0.5], ["In", "3g", 0.7218, 0, 0.5]], "relaxed_in": "r²SCAN", "before_relaxation": {"source": "a calculated one from the Alexandria database", "space_group": "P-62m", "cell": {"a": 7.641, "c": 3.343}, "sites": [["Hf", "3f", 0.3919, 0, 0], ["Rh", "1a", 0, 0, 0], ["Rh", "2d", "1/3", "2/3", 0.5], ["In", "3g", 0.7227, 0, 0.5]]}}, "notes_on_the_results": {"notes": ["The relaxed crystal is itself among the listed phases, one built by analogy with a form of HfRhGa.", "The magnetic order is undecided, since the lowest states are too close to rank with confidence. DFT often gives a metal weak moments that the real one lacks, so this one's may not be real."]}, "run_times": {"relaxation_and_ground_state": ["The learned potential PET-MAD, first guess at the structure, which DFT may not use (9 atoms): 15 s on 4 vCPUs (AMD EPYC).", "r²SCAN single point, 13 runs: from 14 s (9 atoms, 275 k-points, light settings) to 5.2 min (18 atoms, 150 k-points, spin-polarised, light settings) on 4 vCPUs (Intel Xeon), summing to 15 min.", "r²SCAN single point, 3 runs (18 atoms, spin-polarised): from 24 s (198 k-points, light settings) to 2.4 min (360 k-points) on 16 vCPUs, summing to 5.0 min.", "r²SCAN relaxation (9 atoms, 275 k-points, 5 steps): 29 s on 4 vCPUs (Intel Xeon).", "r²SCAN relaxation (9 atoms, 735 k-points, spin-polarised, 5 steps): 75 s on 16 vCPUs (Intel Xeon).", "r²SCAN single point with band energies (9 atoms, 720 k-points, bands at 144 k-points, spin-polarised): 47 s on 16 vCPUs (Intel Xeon).", "r²SCAN single point with density of states (9 atoms, 144 k-points, 1,152-point k-mesh for the density of states, spin-polarised): 20 s on 16 vCPUs (Intel Xeon).", "r²SCAN+SOC single point with density of states (9 atoms, 144 k-points, 1,152-point k-mesh for the density of states): 99 s on 16 vCPUs (Intel Xeon).", "Together these used 3.4 vCPU-hours."]}}